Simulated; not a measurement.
{"material": "amorphous SiO₂/largely crystalline HfO₂ with an oxide layer of 75% Lu and 25% V", "family": "dipole layers between amorphous silica and largely crystalline hafnia", "design": {"dopant": "Lu", "codopant": "V", "share": 25}, "added_cations_1e14_per_cm2": {"Lu": 5.44, "V": 1.81}, "method": "Learned potentials made this structure. NEP89 quenched the two films, and PET-MAD relaxed them, and then, with every mass set to 25 u, melted the middle of the stack at 5000 K, held it at 3200 K for 4.5 ps, cooled it to 1400 K in 9 ps and then to 100 K, and relaxed it. r²SCAN at 500 eV (PAW, Γ point, dipole correction) then relaxed it for up to 12 steps, towards 0.12 eV/Å. Atoms tagged 0 stayed where the potentials put them, and those tagged 2 moved as one body. The undoped stacks' and crystalline oxides' values were calculated beforehand in the DFT code, with the same PAW files. A threshold shift is the vacuum step of a blank, which is the same stack with a layer of HfO₂, less this stack's.", "check_against_measurements": "This method missed its check: for six elements, differences between mean shifts were 0.32 V off, where 0.25 was allowed and predicting no change gives 0.44. That supports a large change's direction, and not its size. The other quantities are unchecked. No measured shift was compared for Lu. No measured shift was compared for V.", "limits": "There is no silicon channel, gate metal or fixed charge, and the layer was put at the interface by hand. The potentials have no explicit long-range electrostatics. PET-MAD's energies favour large dipoles more than r²SCAN's do, so it probably exaggerates differences between layers. The slab's free faces can set its gap. The melt's height is fixed by an assumed volume for each oxide, which the added thickness mostly repeats.", "note": "This is one small glass. Its step scatters from glass to glass by 0.6 to 1.2 V, depending on the layer, so only the mean of many is a prediction. A state's shares are as the DFT code divides it among the atoms, and another division would give other shares.", "zero_of_the_shifts": "The blank only adds HfO₂ to HfO₂, which should shift nothing, yet its vacuum step lies 0.26 ± 0.05 V from that of the stack with no layer, for an unknown cause. So the zero of these shifts is unsure by about that much, and those from the blank were mostly more negative than the measured ones. This layer's mean shift is negative from the blank and positive from the stack with no layer, so the calculation doesn't show which way it moves a threshold.", "threshold_shift_of_all_cells_V": {"mean": -0.107, "standard_error": 0.081, "cells": 127, "mean_from_the_stack_with_no_layer": 0.166}, "r2SCAN": {"vacuum_step_hafnia_less_silica_eV": -0.378, "slab_gap_eV": 2.245, "highest_filled_state_shares": {"O": 0.93, "Si": 0.0, "Hf": 0.05, "V": 0.0, "Lu": 0.02}, "lowest_empty_state_shares": {"O": 0.28, "Si": 0.01, "Hf": 0.02, "V": 0.67, "Lu": 0.02}, "threshold_shift_V": -0.988, "largest_force_left_eV_per_angstrom": 0.085, "dopants": {"Lu": {"effective_coordination_number": 5.14, "oxygen_bond_angstrom": 2.202, "share_of_its_oxygens_on_Si": 0.15, "share_of_its_oxygens_on_Hf": 0.65}, "V": {"effective_coordination_number": 3.9, "oxygen_bond_angstrom": 1.704, "share_of_its_oxygens_on_Si": 0.25, "share_of_its_oxygens_on_Hf": 0.12}}, "Si_O_Si_bridges": 43, "oxygens_on_one_Si": 10, "O_O_bonds": 0}, "structure_from_the_learned_potentials": {"cell_angstrom": [10.5, 10.5, 29.0], "elements": "O O O O O Si Si O Si Si Si Si O O O O O O Si O O O Si O Si Si O Si Si O O O O O O Si O O O O Si O O O O Si Si Si O O O Si Si Si O O O O O O O Si O O O Si O O Si Si O O Hf O O O Hf Hf O O O O Hf O O Hf O O Hf O Hf O O O Hf O O O O O Hf Hf O O O O O O O Hf O O O O O O O Hf Hf Hf Hf O O O O O Hf O O Hf Hf O O Hf Hf O O Hf Hf O Hf Hf O O O V Lu O Lu O O Lu O O Lu O Lu V O Lu O O O O O O", "tags": "0001110111010010110000111011001110100011000101001010110000100111100011111221121121211121112222111222211222222112111211222111222222121121121112211111111111111111111111", "positions_angstrom": [[0.65, 7.372, 8.505], [7.923, 1.244, 8.734], [8.606, 9.774, 5.721], [2.261, 0.45, 13.573], [2.915, 1.74, 10.603], [7.707, 6.751, 9.91], [7.054, 9.508, 6.164], [8.543, 5.365, 10.053], [8.011, 4.006, 9.31], [5.93, 6.5, 12.448], [3.577, 5.791, 7.096], [2.904, 6.863, 13.382], [9.646, 9.429, 8.029], [1.666, 3.479, 5.169], [8.661, 8.021, 9.913], [0.365, 2.667, 7.267], [0.003, 1.045, 10.528], [6.517, 7.023, 10.983], [6.63, 6.561, 6.899], [2.725, 1.775, 6.79], [2.504, 6.864, 6.497], [7.392, 6.573, 8.344], [9.235, 8.053, 16.956], [0.706, 1.046, 15.472], [5.473, 4.14, 10.976], [6.426, 0.661, 8.471], [5.39, 0.615, 9.745], [8.899, 1.366, 10.135], [10.016, 9.482, 6.46], [9.395, 3.806, 5.396], [8.837, 2.972, 10.263], [8.522, 2.122, 13.512], [4.621, 0.348, 12.255], [0.58, 0.2, 6.278], [9.668, 10.041, 13.337], [1.262, 1.297, 7.28], [8.175, 3.65, 7.709], [7.003, 2.709, 5.47], [6.404, 4.025, 9.647], [4.143, 4.992, 10.679], [0.353, 3.848, 6.12], [1.536, 0.612, 8.709], [5.041, 6.431, 7.188], [5.165, 2.649, 11.434], [3.737, 4.37, 6.35], [1.832, 8.427, 11.171], [5.783, 1.675, 5.779], [3.136, 2.977, 5.785], [7.035, 10.275, 13.866], [4.432, 2.27, 5.052], [4.33, 9.697, 14.83], [7.929, 3.869, 6.123], [2.789, 5.641, 10.098], [1.627, 0.762, 10.288], [6.676, 9.743, 7.736], [6.801, 7.912, 5.994], [5.627, 1.62, 7.414], [6.175, 0.134, 5.337], [4.361, 6.956, 12.67], [0.434, 5.36, 6.737], [0.163, 8.031, 6.044], [10.068, 8.368, 9.22], [0.339, 8.618, 10.621], [6.156, 4.876, 12.264], [2.344, 9.93, 10.919], [0.928, 6.899, 6.95], [2.892, 5.455, 8.527], [7.207, 5.324, 6.012], [4.483, 1.283, 10.927], [1.012, 4.697, 12.187], [1.483, 4.848, 10.64], [2.671, 7.227, 10.487], [6.602, 5.418, 16.343], [1.584, 0.172, 21.935], [10.328, 8.277, 23.945], [0.081, 4.005, 15.113], [8.333, 9.896, 19.663], [3.331, 1.588, 22.418], [8.938, 3.853, 19.678], [8.277, 0.695, 18.214], [6.832, 0.218, 23.89], [0.052, 1.696, 20.381], [10.329, 6.837, 22.422], [10.118, 6.767, 16.496], [2.574, 6.877, 17.979], [8.54, 5.864, 19.754], [5.079, 7.951, 22.131], [3.594, 6.515, 20.315], [9.723, 4.852, 16.729], [5.344, 7.158, 16.748], [5.08, 9.424, 23.52], [8.591, 5.423, 21.936], [3.33, 0.219, 23.891], [8.577, 7.949, 22.134], [0.573, 3.118, 19.138], [6.222, 3.72, 19.841], [6.944, 1.21, 20.293], [6.826, 8.277, 23.948], [5.08, 2.703, 22.128], [6.832, 5.468, 23.89], [5.08, 4.174, 23.519], [1.673, 6.093, 19.571], [2.65, 3.978, 16.331], [10.333, 5.468, 23.895], [3.33, 5.469, 23.893], [3.331, 8.279, 23.946], [8.591, 0.171, 21.936], [1.582, 5.421, 21.936], [10.332, 0.217, 23.893], [9.245, 3.993, 13.697], [0.405, 5.062, 18.376], [8.581, 2.7, 22.133], [2.427, 4.154, 19.659], [10.343, 6.707, 20.324], [5.221, 1.546, 18.147], [1.58, 7.95, 22.135], [3.494, 9.498, 19.358], [3.443, 5.846, 16.49], [3.329, 6.839, 22.42], [6.828, 6.838, 22.422], [1.581, 9.424, 23.521], [8.177, 4.911, 15.134], [4.693, 5.065, 18.127], [1.549, 1.486, 18.299], [5.085, 0.176, 21.935], [10.332, 3.027, 23.943], [8.581, 9.423, 23.52], [6.829, 3.028, 23.944], [1.583, 2.7, 22.131], [1.583, 4.173, 23.52], [1.767, 0.144, 19.81], [3.333, 3.028, 23.945], [9.782, 2.851, 17.528], [4.492, 4.537, 20.037], [6.83, 1.59, 22.42], [4.97, 4.792, 15.457], [6.314, 9.297, 19.377], [8.584, 4.173, 23.52], [5.038, 0.41, 19.714], [6.735, 3.445, 17.014], [7.498, 2.653, 18.765], [10.332, 1.587, 22.419], [5.082, 5.424, 21.934], [2.211, 5.439, 13.035], [2.898, 7.069, 14.962], [3.911, 0.482, 13.87], [4.635, 2.936, 16.668], [10.233, 9.263, 16.427], [6.212, 8.547, 15.06], [8.758, 8.13, 18.546], [10.478, 9.891, 19.306], [10.262, 0.702, 17.345], [6.757, 6.642, 20.242], [3.347, 1.459, 20.365], [1.772, 2.671, 14.734], [7.876, 8.139, 16.106], [4.939, 7.684, 18.951], [8.298, 0.47, 13.041], [10.05, 5.343, 12.488], [0.776, 9.658, 14.585], [4.009, 1.956, 14.788], [0.843, 3.205, 12.797], [8.064, 0.538, 11.262], [6.673, 7.027, 13.746], [1.914, 8.104, 12.796], [8.065, 5.556, 17.796]]}, "structure_after_r2SCAN": {"cell_angstrom": [10.5, 10.5, 29.0], "elements": "O O O O O Si Si O Si Si Si Si O O O O O O Si O O O Si O Si Si O Si Si O O O O O O Si O O O O Si O O O O Si Si Si O O O Si Si Si O O O O O O O Si O O O Si O O Si Si O O Hf O O O Hf Hf O O O O Hf O O Hf O O Hf O Hf O O O Hf O O O O O Hf Hf O O O O O O O Hf O O O O O O O Hf Hf Hf Hf O O O O O Hf O O Hf Hf O O Hf Hf O O Hf Hf O Hf Hf O O O V Lu O Lu O O Lu O O Lu O Lu V O Lu O O O O O O", "tags": "0001110111010010110000111011001110100011000101001010110000100111100011111221121121211121112222111222211222222112111211222111222222121121121112211111111111111111111111", "positions_angstrom": [[0.65, 7.372, 8.505], [7.923, 1.244, 8.734], [8.606, 9.774, 5.721], [2.513, 0.405, 13.618], [2.944, 1.699, 10.616], [7.743, 6.763, 9.892], [7.054, 9.508, 6.164], [8.607, 5.392, 10.029], [8.07, 4.018, 9.313], [6.021, 6.559, 12.419], [3.577, 5.791, 7.096], [3.036, 6.866, 13.403], [9.646, 9.429, 8.029], [1.666, 3.479, 5.169], [8.666, 8.054, 9.9], [0.365, 2.667, 7.267], [0.021, 1.007, 10.532], [6.53, 7.022, 10.919], [6.63, 6.561, 6.899], [2.725, 1.775, 6.79], [2.504, 6.864, 6.497], [7.392, 6.573, 8.344], [9.444, 7.978, 16.976], [1.043, 0.995, 15.55], [5.529, 4.161, 11.014], [6.426, 0.661, 8.471], [5.403, 0.637, 9.736], [8.927, 1.378, 10.128], [10.016, 9.482, 6.46], [9.395, 3.806, 5.396], [8.956, 2.983, 10.195], [8.729, 2.182, 13.592], [4.771, 0.307, 12.21], [0.58, 0.2, 6.278], [9.911, 10.183, 13.265], [1.262, 1.297, 7.28], [8.175, 3.65, 7.709], [7.003, 2.709, 5.47], [6.486, 3.99, 9.71], [4.243, 5.037, 10.63], [0.353, 3.848, 6.12], [1.536, 0.612, 8.709], [5.041, 6.431, 7.188], [5.147, 2.68, 11.467], [3.737, 4.37, 6.35], [1.856, 8.39, 11.198], [5.783, 1.675, 5.779], [3.136, 2.977, 5.785], [7.313, 10.355, 14.024], [4.432, 2.27, 5.052], [4.597, 9.589, 14.776], [7.929, 3.869, 6.123], [2.847, 5.619, 10.104], [1.648, 0.737, 10.292], [6.676, 9.743, 7.736], [6.801, 7.912, 5.994], [5.627, 1.62, 7.414], [6.175, 0.134, 5.337], [4.469, 7.027, 12.671], [0.434, 5.36, 6.737], [0.163, 8.031, 6.044], [10.087, 8.374, 9.233], [0.354, 8.559, 10.653], [6.188, 4.923, 12.293], [2.35, 9.892, 10.914], [0.928, 6.899, 6.95], [2.892, 5.455, 8.527], [7.207, 5.324, 6.012], [4.522, 1.294, 10.936], [1.216, 4.617, 12.236], [1.6, 4.754, 10.665], [2.684, 7.197, 10.499], [7.003, 5.629, 16.586], [1.965, 0.18, 22.021], [10.709, 8.286, 24.032], [0.469, 3.994, 15.243], [8.608, 9.92, 19.713], [3.712, 1.597, 22.505], [9.416, 3.825, 19.785], [8.605, 0.719, 18.26], [7.213, 0.227, 23.976], [0.504, 1.683, 20.452], [10.71, 6.845, 22.508], [10.532, 6.814, 16.674], [2.991, 6.886, 18.047], [8.907, 5.784, 19.932], [5.46, 7.96, 22.218], [3.965, 6.627, 20.402], [10.141, 4.86, 16.881], [5.528, 7.358, 16.686], [5.461, 9.433, 23.606], [8.972, 5.432, 22.022], [3.711, 0.228, 23.978], [8.958, 7.958, 22.22], [1.075, 3.074, 19.205], [6.681, 3.754, 19.911], [7.313, 1.232, 20.349], [7.207, 8.286, 24.034], [5.461, 2.711, 22.214], [7.213, 5.476, 23.977], [5.461, 4.183, 23.605], [2.09, 6.089, 19.652], [3.17, 3.961, 16.364], [10.714, 5.477, 23.982], [3.711, 5.478, 23.979], [3.712, 8.288, 24.032], [8.972, 0.18, 22.022], [1.964, 5.43, 22.022], [10.713, 0.226, 23.979], [9.544, 4.0, 13.904], [0.954, 4.991, 18.399], [8.962, 2.709, 22.219], [2.989, 4.211, 19.728], [10.717, 6.666, 20.37], [5.559, 1.58, 18.156], [1.961, 7.958, 22.221], [3.84, 9.555, 19.376], [3.856, 5.903, 16.507], [3.71, 6.848, 22.507], [7.209, 6.847, 22.508], [1.962, 9.433, 23.607], [8.554, 4.949, 15.307], [5.306, 5.403, 18.21], [1.935, 1.458, 18.331], [5.466, 0.184, 22.021], [10.713, 3.036, 24.029], [8.962, 9.432, 23.607], [7.21, 3.037, 24.031], [1.964, 2.708, 22.218], [1.964, 4.182, 23.606], [2.112, 0.141, 19.891], [3.714, 3.036, 24.031], [10.175, 2.83, 17.637], [5.029, 4.719, 20.078], [7.21, 1.599, 22.506], [5.456, 4.916, 15.563], [6.622, 9.344, 19.424], [8.965, 4.182, 23.606], [5.389, 0.494, 19.767], [7.157, 3.509, 17.124], [7.95, 2.69, 18.817], [10.713, 1.595, 22.505], [5.462, 5.433, 22.02], [2.414, 5.431, 13.006], [3.06, 6.998, 14.99], [4.164, 0.406, 13.863], [5.148, 2.924, 16.562], [10.113, 9.313, 16.263], [6.521, 8.555, 15.085], [8.993, 8.253, 18.525], [10.842, 9.898, 19.296], [10.586, 0.662, 17.425], [7.121, 6.599, 20.358], [3.69, 1.454, 20.445], [2.126, 2.645, 14.835], [8.061, 7.577, 16.181], [5.147, 7.794, 18.923], [8.491, 0.56, 13.076], [10.259, 5.26, 12.567], [0.935, 9.662, 14.578], [4.366, 1.885, 14.767], [1.146, 3.146, 12.9], [8.095, 0.648, 11.328], [6.862, 7.182, 13.605], [1.994, 8.08, 12.829], [8.524, 5.528, 17.966]]}, "run_times": ["melt and quench of 2 cells with the learned potential PET-MAD, 64 runs (166 atoms): 2,154 to 5,784 s each on 4 vCPUs (AMD EPYC, Intel Xeon).", "r²SCAN relaxation, 128 runs (166 atoms): 105 to 1,331 s each on 16 vCPUs (AMD EPYC, Intel Xeon).", "HSE06 single point, 4 runs (166 atoms): 448 to 877 s each on 16 vCPUs (AMD EPYC, Intel Xeon)."]}